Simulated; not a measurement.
{"formula": "Ca2GeSiN4", "space_group": "I-4", "property": "point defect", "of": {"defect": "N vacancy"}, "method": {"name": "DD-RSH-CAM supercell at one k-point, with the atoms held where r²SCAN left them after a search in PBEsol, and corrected for its size", "program": "VASP 6.6.1, with our DFT code for the band gap and the permittivities, and pydefect 0.10.1 for the correction", "known_error": "Seven anion vacancies' levels were 0.2 eV from measured ones on average."}, "notes": ["Charges from +3 to −3 were calculated, in a supercell of 64 atoms whose images lie 10.3 Å apart. There, at one mean-value k-point, away from Γ, VASP relaxed 20 defect structures with PBEsol, and then, with r²SCAN, the best at each charge that the defect held. A relaxation stops, often at its first step in the second functional, once it is predicted to gain under 4 meV more in the first or 8 meV in the second, and that gain is counted. One that runs out of steps may have up to 50 meV left. The size correction (after Kumagai and Oba) uses a static permittivity of 11 to 21 by axis.", "The remaining notes are on the crystal's structure and ground state.", "The gap in r²SCAN is typically 20 to 30% too narrow, by our tests."], "caution": "Some of these results are doubtful; see the notes after them.", "values": {"host_band_gap_eV": 5.55, "stable_charges": null, "transition_levels": [{"charges": "+3/+2", "above_valence_band_eV": 1.38, "below_conduction_band_eV": 4.17}, {"charges": "+2/+1", "above_valence_band_eV": 1.5, "below_conduction_band_eV": 4.06}, {"charges": "+1/0", "above_valence_band_eV": 3.62, "below_conduction_band_eV": 1.94}, {"charges": "0/-1", "above_valence_band_eV": 3.79, "below_conduction_band_eV": 1.77}, {"charges": "-1/-3", "above_valence_band_eV": null, "below_conduction_band_eV": null}]}, "structure": {"cell": {"a": 5.327, "c": 7.068}, "sites": [["Ca", "2a", 0, 0, 0], ["Ca", "2c", 0, 0.5, 0.25], ["Ge", "2b", 0, 0, 0.5], ["Si", "2d", 0, 0.5, 0.75], ["N", "8g", 0.1591, 0.2599, 0.6295]], "relaxed_in": "r²SCAN", "starting_structure": "a calculated one from the Open Quantum Materials Database"}, "ground_state": {"method": "r²SCAN", "program": "our DFT code", "energy_above_hull_meV_per_atom": 16, "magnetic_order": "none"}, "notes_on_the_results": {"notes": ["VASP then ran DD-RSH-CAM on seven of the defect's structures and on the perfect cell, with the atoms held. Those are the states that were stable in r²SCAN or might become so, and the hybrid hasn't tested any other charge. The valence-band top is the perfect cell's highest level, moved by r²SCAN's step from its k-point to the true top, and the gap of 5.6 eV is DD-RSH-CAM's by our DFT code. DD-RSH-CAM's share of exact exchange falls from 100% at short range to 20% at long range, which is the inverse of the crystal's electronic permittivity, and is half way between at 0.3 Å.", "The study in r²SCAN has these doubts. At a charge of −3, but for the move of the conduction-band bottom to HSE06's, electrons are bound hardly more deeply than in the perfect crystal, if at all, and may lie on the host. So that charge isn't counted. Whether a charge more negative than −1 is stable isn't known, since that turns on an energy that this method can't give. The hybrid ran only on its structures, so a level beside a charge of −3 isn't settled here either.", "As the Fermi level rises through the gap, the defect's charge seems to go from +3 to +2, then +1, then 0, then −1, then −3. (+3/+2) lies 1.38 eV above the valence-band top and 4.17 eV below the conduction-band bottom. (+2/+1) lies 1.50 eV above the valence-band top and 4.06 eV below the conduction-band bottom. (+1/0) lies 3.62 eV above the valence-band top and 1.94 eV below the conduction-band bottom. (0/−1) lies 3.79 eV above the valence-band top and 1.77 eV below the conduction-band bottom. (−1/−3) isn't settled, and came out 4.97 eV above the valence-band top and 0.59 eV below the conduction-band bottom. It takes more than one electron at once (negative U), and there the charge −2 lies 0.31 eV higher.", "Counting from the valence-band top, the study from r²SCAN's energies, in HSE06's gap of 5.0 eV, has (+3/+2) at 0.76 eV; (+2/+1) at 0.99 eV; (+1/0) at 3.14 eV; (0/−1) at 3.31 eV; (−1/−3) at 4.41 eV. That puts (+3/+2) 4.24 eV, (+2/+1) 4.02 eV, (+1/0) 1.87 eV, (0/−1) 1.70 eV and (−1/−3) 0.60 eV below HSE06's conduction-band bottom. Not all of that study's levels are settled.", "At a charge of +3, its nearest Si (at first 1.76 Å away) moves about 0.4 Å outwards, and its nearest Ge (at first 1.86 Å away) moves about 0.3 Å outwards. At a charge of +2, with one unpaired electron and 64% of the atoms' spin on two N and one Ge, its nearest Si (at first 1.76 Å away) moves about 0.35 Å outwards, and its nearest Ge (at first 1.86 Å away) moves by under 0.05 Å on average. At a charge of +1, its nearest Si (at first 1.76 Å away) moves about 0.1 Å outwards, and its nearest Ge (at first 1.86 Å away) moves about 0.15 Å inwards. At a charge of 0, with one unpaired electron and 57% of the atoms' spin on one Si, one Ge and one N, its nearest Si (at first 1.76 Å away) moves about 0.05 Å outwards, and its nearest Ge (at first 1.86 Å away) moves about 0.1 Å inwards. At a charge of −1, its nearest Si (at first 1.76 Å away) moves by under 0.05 Å on average, and its nearest Ge (at first 1.86 Å away) moves about 0.1 Å inwards.", "The charges +2 and 0 are stable by 0.08 eV at most, which is within this method's error, so they may not all be stable.", "The remaining notes are on the crystal's structure and ground state.", "The crystal lies 16 meV per atom above another structure of this formula, one from our own calculations in space group Pc."]}, "run_times": {"this_property": ["Our DFT code, r²SCAN DFPT permittivity and Born charges with their ground state (8 atoms, 108 k-points, further k-points of its own for the field's response): 11 s on 4 vCPUs (AMD EPYC).", "Our DFT code, RPA@r²SCAN dielectric matrix at one q-point with its ground state (8 atoms, 4 k-points, 900 empty bands, 150 eV screening cutoff): 16 s on 16 vCPUs (AMD EPYC).", "Our DFT code, DD-RSH-CAM single point (8 atoms, 4×4×4 k-mesh): 15 s on 16 vCPUs (AMD EPYC).", "Our DFT code, DD-RSH-CAM's screened stand-in single point with band energies (8 atoms, 4×4×4 k-mesh, bands at 2 k-points): 26 s on 16 vCPUs (AMD EPYC).", "Our DFT code, r²SCAN single point (8 atoms, 108 k-points): 5 s on 4 vCPUs (AMD EPYC).", "Our DFT code, HSE06 single point with band energies (8 atoms, 4×4×4 k-mesh, bands at 2 k-points): 15 s on 16 vCPUs (AMD EPYC).", "Our DFT code, r²SCAN single point with band energies (8 atoms, 6×6×6 k-mesh, bands at 4 k-points): 7 s on 4 vCPUs (AMD EPYC).", "Our DFT code, r²SCAN DFPT Γ-point phonons, permittivity and Born charges with their ground state (8 atoms, 108 k-points, further k-points of its own for the field's response): 13 s on 16 vCPUs (AMD EPYC).", "pydefect, finite-size charge corrections, 29 runs: 2 to 3 s each on 4 vCPUs, summing to 66 s.", "Its runs, timed or not, include those on the perfect crystal, and the semilocal search for the defect's structures."]}}